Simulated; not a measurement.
{"formula": "PbCoPuO6", "space_group": "P-31c", "property": "altermagnetism and spin splitting", "method": {"name": "r²SCAN+U (U = 2.3 eV on Co and 1 eV on Pu)", "program": "dft", "known_error": "Its classing of a given order agreed with a second analysis for all 137 antiferromagnets in our tests, so it is as sure as the calculated order and structure."}, "notes": ["The values leave out spin–orbit coupling.", "The remaining notes are on the crystal's structure and ground state.", "The moments on plutonium are the spins alone, without the orbital moment, which opposes the spin and is usually as large or larger. The real moments on plutonium, and their order, may be quite different, or they may vanish.", "With spin–orbit coupling a gap in r²SCAN+U is usually too narrow, so it needn't be nearer the real one than the gap without.", "r²SCAN+U can choose the wrong magnetic order, or give one to a crystal that really has none."], "structure": {"cell": {"a": 5.13, "c": 10.999}, "sites": [["Pb", "2b", 0, 0, 0], ["Co", "2c", "1/3", "2/3", 0.25], ["Pu", "2d", "2/3", "1/3", 0.25], ["O", "12i", 0.0137, 0.3727, 0.151]], "relaxed_in": "r²SCAN+U (U = 2.3 eV on Co and 1 eV on Pu)", "starting_structure": "a calculated one from the Alexandria database"}, "values": {"is_altermagnet": false, "largest_spin_moment_within_a_sphere_μB": 1.34}, "ground_state": {"method": "r²SCAN+U", "program": "dft", "energy_above_hull_meV_per_atom": 178, "magnetic_order": "antiferromagnetic"}, "notes_on_the_results": {"notes": ["In the calculated order, spins are parallel out to 5.13 Å, and opposed in all of the Pu–Pu pairs at 6.25 Å and in all at 8.08 Å. The real crystal's pattern can be another.", "It isn't an altermagnet, since an inversion takes one spin's atoms to the other's, which makes the two spins' bands the same at every k-point. None of the orders that were searched is one."]}}